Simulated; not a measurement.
{"formula": "Zr2Rh4Zn3", "space_group": "C2/m", "property": "Bader charges", "method": {"name": "r²SCAN, with Bader's analysis of the density", "program": "our DFT code", "known_error": "In our tests on over 100 crystals, our DFT code's and VASP's mean charges of an element differed by 0.01 e in the median, and by about 0.3 e at most, in perchlorates, where our DFT code's match a calculation with all the electrons."}, "notes": ["Sites are numbered by element in the order of the structure's list, and are given only where an element's atoms differ by 0.05 e or more.", "A Bader charge is not an oxidation state: in a salt it's usually smaller, and in an alloy it also counts how the atoms share the space.", "Our own script averages the atoms' charges, and gives any maximum of the density on a bond between two like atoms of a non-metal or metalloid to those atoms.", "Electrons between the atoms, as in an electride, count as an atom's unless the density has a maximum there."], "values": {"mean_charges_e": {"Zr": 1.67, "Rh": -0.94, "Zn": 0.14}, "charges_of_unlike_sites_e": {"Zn1": 0.24, "Zn2": 0.1}, "mean_basin_volumes_Å3": {"Zr": 12.5, "Rh": 18.5, "Zn": 13.0}}, "structure": {"cell": {"a": 7.651, "b": 4.347, "c": 8.296, "beta": 91.99}, "sites": [["Zr", "4i", 0.3263, 0, 0.7799], ["Rh", "4i", 0.0112, 0, 0.3331], ["Rh", "4i", 0.3377, 0, 0.1065], ["Zn", "2a", 0, 0, 0], ["Zn", "4i", 0.3427, 0, 0.4329]], "relaxed_in": "r²SCAN", "starting_structure": "a calculated one from the Alexandria database"}, "ground_state": {"method": "r²SCAN", "program": "our DFT code", "energy_above_hull_meV_per_atom": 77, "magnetic_order": "none"}, "run_times": {"this_property": ["Our DFT code, r²SCAN single point with Bader charges (9 atoms, 720 k-points): 19 s on 16 vCPUs (AMD EPYC)."]}}